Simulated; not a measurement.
{"formula": "C7H4EuO5P", "space_group": "Pna2_1", "property": "refractive index and optical absorption", "method": {"name": "r²SCAN+rVV10 by independent particles, moved to HSE06's gap, without excitons, local fields, phonons or spin–orbit coupling", "program": "dft", "known_error": "Our tests don't cover a spectrum that fails its checks."}, "notes": ["Coordinates of k are in the reciprocal axes of the conventional cell.", "The remaining notes are on the crystal's structure and ground state.", "r²SCAN puts Eu's filled 4f levels too high, which narrows the gap of a compound of divalent Eu or closes it, and its volume can be 5% too small. It also binds trivalent Eu too weakly, by about 0.6 eV for each Eu atom beyond its usual error, in our test against measurement.", "Beside the open 4f shell of trivalent Ce, Eu or Yb, the gap in r²SCAN+rVV10 usually opens at the 4f levels, and was 4 to 8 times too narrow in our tests on five oxides.", "r²SCAN+rVV10 can choose the wrong magnetic order, or give one to a crystal that really has none."], "caution": "Some of these results are doubtful; see the notes after them.", "structure": {"cell": {"a": 20.193, "b": 5.594, "c": 7.064}, "sites": [["Eu", "4a", 0.0263, 0.141, -0.0171], ["H", "4a", 0.1483, 0.8923, 0.3987], ["H", "4a", 0.1822, 0.6176, 0.5632], ["H", "4a", 0.1964, 0.0455, 0.0535], ["H", "4a", 0.2307, 0.3191, 0.9041], ["C", "4a", 0.133, 0.6368, 0.9793], ["C", "4a", 0.1573, 0.2606, 0.4815], ["C", "4a", 0.1822, 0.0341, 0.4384], ["C", "4a", 0.2013, 0.4442, 0.524], ["C", "4a", 0.2062, 0.677, 0.9812], ["C", "4a", 0.2309, 0.9036, 0.0206], ["C", "4a", 0.2502, 0.4922, 0.9412], ["P", "4a", 0.0692, 0.3024, 0.4832], ["O", "4a", 0.0414, 0.1598, 0.6525], ["O", "4a", 0.042, 0.1679, 0.3095], ["O", "4a", 0.0537, 0.5671, 0.4877], ["O", "4a", 0.1115, 0.4251, 0.9692], ["O", "4a", 0.0968, 0.8197, 0.9884]], "relaxed_in": "r²SCAN+rVV10", "starting_structure": "a measured one from the Crystallography Open Database"}, "values": {"refractive_index_at_589_nm": null, "onset_of_direct_absorption_at_1_per_μm_eV": null}, "ground_state": {"method": "r²SCAN+rVV10", "program": "dft", "energy_above_hull_meV_per_atom": 197, "magnetic_order": "ferromagnetic", "kind_of_order_is_decided_in_this_method": false}, "notes_on_the_results": {"notes": ["The unshifted direct gap is under 0.15 eV. The dipoles grow as one over that gap, and a shift doesn't shrink them, so the absorption near the edge can be far too high. So none of the figures in these notes is given as a value.", "Optical spectrum by independent particles, in the DFT code with r²SCAN+rVV10, without excitons, local fields, phonons or spin–orbit coupling. Every transition is moved up by 1.95 eV, which makes the least direct gap 2.10 eV, as in HSE06. That is also its band gap, to within 0.02 eV.", "The transition across r²SCAN+rVV10's least direct gap, at a point near k = (0.08, 0.21, 0.1), is forbidden or nearly so: its Kane energy 2|p|²/m is under 0.01 eV. No transition at that point up to 3.0 eV higher has a mean Kane energy of 1 eV.", "Averaged over polarisations, absorption reaches 1 per μm (10⁴ cm⁻¹) at 2.10 eV, which is 0.01 eV above the band gap of 2.09 eV, and 10 per μm at 5.51 eV. At 589 nm (2.10 eV) it is 3.2 per μm.", "Up to 9 eV, the mean ε₂, smoothed by 0.1 eV, has peaks of 0.71 at 2.7 eV, 4.1 at 6.2 eV and 4.5 at 7.1 eV.", "With the ions held, the mean permittivity is 3.24 in the static limit, for a long-wave index of 1.80 and a birefringence of 0.282. At 589 nm the mean refractive index is 1.93 (2.05 along a, 2.00 along b and 1.71 along c), with a birefringence of 0.343. That photon's energy lies above the direct gap, so the index there is the real part of a complex one, and can change fast with the wavelength. The mean index rises by 0.1155 from 656 to 486 nm, for an Abbe number of 7.9, which doesn't count, since the crystal absorbs at or near those wavelengths.", "Sunlight (AM1.5G) offers 12.6 mA/cm² above the band gap of 2.09 eV, of which a film 500 nm thick on a mirror, with no reflection at its front, absorbs 11.0. With only the radiative loss of a perfect absorber with that gap, the film's efficiency would be 18.1%.", "The shift exceeds the gap that it corrects, so the strength of the absorption near the edge is uncertain. In a magnet one shift for all transitions is crude, and those within an ion's own shell, which colour many such crystals, are missing. Local fields, which are strong in a molecule or a molecular ion, would lower the index most along its bonds, and can halve the birefringence. r²SCAN+rVV10 misplaces the f levels of Eu, so the transitions from or to them are unreliable.", "The remaining notes are on the crystal's structure and ground state.", "The crystal's relaxation moved far from the starting structure.", "Its Eu has a moment of about 6 μB, which marks it as trivalent, or nearly so. The real trivalent ion has no moment in its ground state, since its orbital moment, which is left out here, cancels its spin. r²SCAN+rVV10 also puts its one empty majority-spin 4f level at or just above the Fermi level, which closes any real gap or makes it far too narrow.", "The magnetic order is undecided, since the lowest states are too close to rank with confidence."]}, "run_times": {"this_property": ["HSE06 single point with band energies (72 atoms, 12 k-points, bands at 9 k-points, spin-polarised): 3.0 min on 32 vCPUs (Intel Xeon).", "r²SCAN+rVV10 single point with independent-particle optics (72 atoms, 48 k-points, 12-point k-mesh for the optics, 413 bands, k·p interpolation between the k-points, spin-polarised): 3.7 min on 16 vCPUs (AMD EPYC).", "r²SCAN+rVV10 single point with independent-particle optics (72 atoms, 48 k-points, 1 k-point for the optics, 128 empty bands, spin-polarised): 10 min on 16 vCPUs (AMD EPYC).", "Together these used 5.3 vCPU-hours."]}}